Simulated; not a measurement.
{"formula": "Rb2PbO2", "space_group": "P-1", "property": "effective masses", "method": {"name": "r²SCAN+rVV10 without spin–orbit coupling or phonons, as the bare bands' conductivity masses, averaged over each edge's carriers at 300 K", "program": "The DFT code and BoltzTraP2 26.3.1", "known_error": "We have no test on bands as narrow as its holes', whose masses depend strongly on the functional, and whose real carriers often hop as small polarons, while in our tests the electrons' masses of 12 semiconductors were 8% off HSE06's."}, "notes": ["A carrier's mass is the harmonic mean over directions.", "The distance to the next band is the least at one k-point, among the states within 0.1 eV of the edge.", "Coordinates of k are in the reciprocal axes of the conventional cell.", "The remaining notes are on the crystal's structure and ground state.", "The gap in r²SCAN+rVV10 is typically 20 to 30% too narrow, by our tests."], "caution": "The crystal's structure or ground state is in some doubt; see the notes after the results.", "values": {"electron_mass_mₑ": 0.81, "electron_masses_by_direction_mₑ": {"at 13° from [01−1]": 0.48, "at 6° from [011]": 1.1, "at 6° from the normal to the bc plane": 1.4}, "electron_density_of_states_mass_mₑ": 0.88, "effective_density_of_conduction_states_at_300_K_per_cm3": 2.1e+19, "conduction_bottom_at": "zone-boundary point k = (0.5, 0.5, 0.5)", "distance_to_the_next_conduction_band_eV": 0.57, "hole_mass_mₑ": 3.1, "hole_masses_by_direction_mₑ": {"at 20° from the normal to the ac plane": 1.4, "at 15° from [110]": 4.8, "at 9° from the normal to the ab plane": 14}, "hole_density_of_states_mass_mₑ": 3.5, "effective_density_of_valence_states_at_300_K_per_cm3": 1.7e+20, "valence_top_at": "zone-boundary point k = (0.5, 0.5, 0.5)", "distance_to_the_next_valence_band_eV": 0.09}, "structure": {"cell": {"a": 7.516, "b": 7.693, "c": 10.283, "alpha": 84.52, "beta": 70.19, "gamma": 60.93}, "sites": [["Rb", "2i", 0.0671, 0.4479, 0.1738], ["Rb", "2i", 0.0682, 0.9398, 0.183], ["Rb", "2i", 0.2415, 0.2605, 0.496], ["Rb", "2i", 0.3897, 0.5725, 0.8655], ["Pb", "2i", 0.3043, 0.7103, 0.4707], ["Pb", "2i", 0.4051, 0.057, 0.8688], ["O", "2i", 0.0703, 0.2127, 0.9773], ["O", "2i", 0.1985, 0.594, 0.3519], ["O", "2i", 0.3399, 0.4868, 0.6272], ["O", "2i", 0.4953, 0.8067, 0.0089]], "relaxed_in": "r²SCAN+rVV10", "starting_structure": "a calculated one from the Materials Project"}, "ground_state": {"method": "r²SCAN+rVV10", "program": "dft", "energy_above_hull_meV_per_atom": 0, "magnetic_order": "none"}, "notes_on_the_results": {"notes": ["The remaining notes are on the crystal's structure and ground state.", "Learned potentials relaxed some other structures of this formula and put them higher, and DFT didn't calculate them, so one may still be lower."]}, "run_times": {"this_property": ["r²SCAN+rVV10 single point with band energies, 5 runs (20 atoms, 18 k-points): from 12 s (bands at 62 k-points) to 31 s (bands at 264 k-points) on 16 vCPUs (AMD EPYC), summing to 2.2 min.", "BoltzTraP2, band interpolation and Boltzmann transport (20 atoms, 4 bands, 574 irreducible k-points): 6 s on 4 vCPUs (AMD EPYC).", "Together these used 35 vCPU-minutes."]}}